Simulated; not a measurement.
{"material": "amorphous SiO₂/largely crystalline HfO₂ with an oxide layer of 75% Sn and 25% Ti", "family": "dipole layers between amorphous silica and largely crystalline hafnia", "design": {"dopant": "Ti", "codopant": "Sn", "share": 75}, "added_cations_1e14_per_cm2": {"Sn": 5.44, "Ti": 1.81}, "method": "Learned potentials made this structure. NEP89 quenched the two films, and PET-MAD relaxed them, and then, with every mass set to 25 u, melted the middle of the stack at 5000 K, held it at 3200 K for 4.5 ps, cooled it to 1400 K in 9 ps and then to 100 K, and relaxed it. r²SCAN at 500 eV (PAW, Γ point, dipole correction) then relaxed it for up to 12 steps, towards 0.12 eV/Å. Atoms tagged 0 stayed where the potentials put them, and those tagged 2 moved as one body. The undoped stacks' and crystalline oxides' values were calculated beforehand in the DFT code, with the same PAW files. A threshold shift is the vacuum step of a blank, which is the same stack with a layer of HfO₂, less this stack's.", "check_against_measurements": "This method missed its check: for six elements, differences between mean shifts were 0.32 V off, where 0.25 was allowed and predicting no change gives 0.44. That supports a large change's direction, and not its size. The other quantities are unchecked. No measured shift was compared for Sn. Measured with Ti alone, in other stacks: about +0.25 V for 1 nm of its oxide (Maeng et al., Applied Physics Letters 96, 082905, 2010).", "limits": "There is no silicon channel, gate metal or fixed charge, and the layer was put at the interface by hand. The potentials have no explicit long-range electrostatics. PET-MAD's energies favour large dipoles more than r²SCAN's do, so it probably exaggerates differences between layers. The slab's free faces can set its gap. The melt's height is fixed by an assumed volume for each oxide, which the added thickness mostly repeats.", "note": "This is one small glass. Its step scatters from glass to glass by 0.6 to 1.2 V, depending on the layer, so only the mean of many is a prediction. A state's shares are as the DFT code divides it among the atoms, and another division would give other shares.", "zero_of_the_shifts": "The blank only adds HfO₂ to HfO₂, which should shift nothing, yet its vacuum step lies 0.26 ± 0.05 V from that of the stack with no layer, for an unknown cause. So the zero of these shifts is unsure by about that much, and those from the blank were mostly more negative than the measured ones. This layer's mean shift is negative from the blank and positive from the stack with no layer, so the calculation doesn't show which way it moves a threshold.", "threshold_shift_of_all_cells_V": {"mean": -0.177, "standard_error": 0.064, "cells": 120, "mean_from_the_stack_with_no_layer": 0.059}, "left_out_of_the_mean_because": "the gap was under 0.2 eV", "r2SCAN": {"vacuum_step_hafnia_less_silica_eV": -0.272, "slab_gap_eV": 0.014, "highest_filled_state_shares": {"Si": 0.02, "O": 0.77, "Hf": 0.02, "Sn": 0.19, "Ti": 0.0}, "lowest_empty_state_shares": {"Si": 0.02, "O": 0.75, "Hf": 0.02, "Sn": 0.21, "Ti": 0.0}, "threshold_shift_V": -0.125, "largest_force_left_eV_per_angstrom": 0.987, "dopants": {"Sn": {"effective_coordination_number": 4.83, "oxygen_bond_angstrom": 2.04, "share_of_its_oxygens_on_Si": 0.29, "share_of_its_oxygens_on_Hf": 0.62}, "Ti": {"effective_coordination_number": 4.75, "oxygen_bond_angstrom": 1.903, "share_of_its_oxygens_on_Si": 0.3, "share_of_its_oxygens_on_Hf": 0.7}}, "Si_O_Si_bridges": 42, "oxygens_on_one_Si": 13, "O_O_bonds": 0}, "structure_from_the_learned_potentials": {"cell_angstrom": [10.5, 10.5, 30.0], "elements": "Si O O Si Si Si Si O O Si Si O Si O O O O O O Si O O Si O O O O Si O Si O Si O O O O O O Si O O O Si O Si O Si Si O Si O Si Si O O Si O O O O O O O Si O Si O O O O O O O O O O Hf O O O O O O Hf Hf O Hf Hf Hf Hf O Hf O O Hf Hf Hf O O O O O O Hf Hf O O O O O O O Hf O O Hf O O O O O Hf O Hf O O O O O O O Hf O Hf O Hf Hf O O O Hf O Hf Hf Sn O O O O O O O O Ti O Sn O O Sn O Sn O Ti O O Sn O Sn", "tags": "111001111100101010001101100110101000101010111000011100101001101101110101111211211211111112111211211121221121112122111221211122121221121121112211111111111111111111111111", "positions_angstrom": [[9.152, 1.691, 15.99], [4.517, 4.708, 10.375], [4.134, 7.348, 10.534], [3.596, 3.694, 6.509], [5.059, 10.08, 8.328], [8.962, 4.621, 11.569], [8.96, 4.434, 14.633], [8.572, 0.841, 11.536], [1.646, 9.848, 13.652], [0.674, 6.782, 14.747], [6.963, 6.134, 8.096], [6.933, 4.547, 8.386], [9.208, 10.04, 10.851], [4.485, 0.013, 5.118], [3.772, 5.666, 12.627], [4.47, 0.942, 7.632], [2.0, 8.675, 11.211], [0.477, 1.61, 7.776], [4.698, 9.013, 7.181], [1.615, 8.083, 6.967], [3.633, 0.011, 11.85], [10.347, 5.906, 9.2], [4.222, 6.594, 6.461], [10.179, 9.573, 12.093], [8.073, 3.716, 10.589], [10.227, 4.294, 7.118], [6.672, 10.283, 8.495], [3.667, 8.851, 11.097], [4.005, 8.295, 12.819], [5.058, 1.201, 6.115], [10.0, 5.656, 14.841], [3.952, 9.093, 5.717], [10.056, 10.484, 9.576], [4.401, 7.62, 5.181], [2.312, 8.982, 5.758], [0.42, 6.954, 6.895], [3.578, 8.416, 15.356], [8.428, 6.353, 7.393], [4.39, 3.314, 9.571], [5.656, 6.439, 7.204], [8.419, 8.708, 10.432], [4.059, 3.789, 8.056], [1.052, 8.835, 12.529], [3.392, 2.254, 10.261], [7.243, 3.26, 9.3], [4.502, 2.638, 5.664], [7.608, 0.792, 7.596], [0.862, 3.185, 7.593], [8.03, 2.126, 8.468], [7.61, 7.388, 10.872], [9.466, 7.491, 18.038], [0.879, 4.945, 10.016], [9.959, 5.845, 7.634], [2.048, 3.235, 6.492], [5.716, 10.122, 14.052], [10.395, 0.1, 8.029], [6.873, 6.921, 9.505], [1.39, 3.783, 9.019], [3.802, 5.15, 5.86], [4.339, 9.639, 9.715], [1.285, 1.396, 11.504], [8.996, 0.065, 7.167], [9.557, 3.148, 15.416], [3.658, 5.903, 11.024], [0.916, 9.347, 7.768], [2.877, 1.492, 11.591], [5.832, 2.594, 9.687], [6.635, 7.818, 12.075], [6.688, 1.162, 6.28], [2.114, 5.745, 10.587], [2.917, 7.122, 7.376], [8.539, 6.173, 11.439], [6.356, 8.785, 21.248], [8.28, 9.882, 18.0], [7.312, 4.76, 20.061], [6.817, 0.403, 24.882], [3.68, 3.002, 14.746], [8.873, 4.022, 13.055], [8.747, 6.18, 23.242], [1.499, 3.666, 20.308], [3.759, 0.296, 20.842], [10.011, 4.139, 22.5], [6.077, 6.385, 21.906], [3.607, 9.968, 13.939], [0.375, 4.08, 18.662], [7.436, 4.658, 14.994], [8.361, 6.239, 19.241], [7.7, 3.219, 18.897], [0.247, 2.493, 21.55], [5.345, 5.98, 23.751], [9.019, 7.518, 21.011], [5.706, 2.332, 21.908], [0.753, 2.181, 18.059], [3.658, 9.571, 23.71], [5.169, 7.372, 20.373], [10.392, 6.08, 21.932], [7.684, 7.758, 22.536], [4.271, 2.899, 20.539], [5.639, 6.845, 14.783], [6.49, 1.817, 19.917], [6.729, 4.981, 24.725], [3.145, 0.842, 18.292], [0.449, 7.681, 23.006], [5.577, 10.022, 23.691], [1.801, 1.121, 16.69], [8.664, 1.863, 17.562], [7.491, 2.846, 22.792], [3.499, 8.091, 21.248], [9.509, 2.543, 19.911], [3.838, 5.629, 20.041], [2.069, 2.643, 22.626], [9.023, 4.529, 18.038], [2.821, 0.715, 22.454], [6.143, 8.05, 23.862], [10.432, 0.719, 15.989], [6.89, 9.98, 19.626], [5.835, 0.756, 17.798], [6.462, 0.435, 22.074], [4.703, 4.267, 22.728], [5.472, 2.52, 15.368], [3.591, 6.711, 24.254], [3.026, 4.249, 21.594], [1.462, 5.718, 17.989], [6.08, 0.733, 15.804], [8.626, 9.437, 23.153], [9.97, 0.971, 22.597], [7.381, 6.344, 17.188], [8.982, 2.567, 24.831], [8.828, 10.308, 20.343], [1.918, 5.806, 22.219], [4.538, 1.457, 23.278], [9.922, 0.631, 18.794], [7.925, 1.006, 15.219], [8.259, 1.096, 23.712], [6.934, 7.805, 19.149], [10.289, 9.463, 21.741], [8.383, 4.222, 23.927], [4.796, 9.094, 19.044], [10.174, 5.535, 20.004], [2.807, 8.013, 18.236], [2.541, 7.838, 23.009], [1.536, 9.77, 22.758], [2.593, 9.732, 19.619], [4.654, 2.197, 18.669], [6.05, 5.172, 16.246], [4.699, 6.346, 17.462], [4.327, 4.875, 15.191], [0.974, 0.596, 20.514], [0.628, 7.453, 13.252], [6.174, 9.042, 16.375], [3.616, 0.73, 15.548], [2.013, 2.809, 15.699], [3.426, 3.73, 17.978], [3.809, 6.588, 14.18], [0.979, 9.951, 18.013], [4.484, 8.35, 17.136], [0.941, 8.488, 20.116], [6.069, 3.656, 17.739], [8.019, 8.238, 16.849], [8.349, 8.319, 14.893], [0.857, 7.824, 17.944], [2.154, 6.106, 14.809], [3.291, 5.441, 18.314], [0.024, 4.359, 11.241], [3.384, 2.228, 12.959], [10.18, 1.382, 12.814], [0.586, 7.84, 15.956], [6.629, 8.345, 13.949]]}, "structure_after_r2SCAN": {"cell_angstrom": [10.5, 10.5, 30.0], "elements": "Si O O Si Si Si Si O O Si Si O Si O O O O O O Si O O Si O O O O Si O Si O Si O O O O O O Si O O O Si O Si O Si Si O Si O Si Si O O Si O O O O O O O Si O Si O O O O O O O O O O Hf O O O O O O Hf Hf O Hf Hf Hf Hf O Hf O O Hf Hf Hf O O O O O O Hf Hf O O O O O O O Hf O O Hf O O O O O Hf O Hf O O O O O O O Hf O Hf O Hf Hf O O O Hf O Hf Hf Sn O O O O O O O O Ti O Sn O O Sn O Sn O Ti O O Sn O Sn", "tags": "111001111100101010001101100110101000101010111000011100101001101101110101111211211211111112111211211121221121112122111221211122121221121121112211111111111111111111111111", "positions_angstrom": [[9.232, 2.245, 15.93], [4.512, 4.697, 10.46], [4.143, 7.306, 10.698], [3.596, 3.694, 6.509], [5.059, 10.08, 8.328], [8.914, 4.728, 11.548], [9.019, 4.91, 14.617], [8.718, 0.758, 11.739], [1.607, 10.136, 13.463], [0.892, 7.079, 14.845], [6.963, 6.134, 8.096], [6.933, 4.547, 8.386], [9.275, 10.017, 10.842], [4.485, 0.013, 5.118], [3.717, 5.562, 12.784], [4.47, 0.942, 7.632], [2.058, 8.779, 11.077], [0.477, 1.61, 7.776], [4.698, 9.013, 7.181], [1.615, 8.083, 6.967], [3.617, 0.131, 11.721], [10.38, 5.926, 9.194], [4.222, 6.594, 6.461], [10.207, 9.371, 12.032], [8.02, 3.753, 10.628], [10.227, 4.294, 7.118], [6.672, 10.283, 8.495], [3.719, 8.892, 11.059], [4.032, 8.551, 12.775], [5.058, 1.201, 6.115], [10.06, 6.142, 14.765], [3.952, 9.093, 5.717], [10.092, 10.573, 9.604], [4.401, 7.62, 5.181], [2.312, 8.982, 5.758], [0.42, 6.954, 6.895], [3.553, 8.636, 15.14], [8.428, 6.353, 7.393], [4.392, 3.352, 9.566], [5.656, 6.439, 7.204], [8.424, 8.791, 10.278], [4.059, 3.789, 8.056], [1.193, 8.904, 12.428], [3.321, 2.338, 10.216], [7.238, 3.265, 9.307], [4.502, 2.638, 5.664], [7.608, 0.792, 7.596], [0.862, 3.185, 7.593], [8.03, 2.126, 8.468], [7.609, 7.496, 10.786], [9.502, 8.268, 17.946], [0.868, 4.935, 10.022], [9.959, 5.845, 7.634], [2.048, 3.235, 6.492], [5.71, 10.55, 13.843], [10.395, 0.1, 8.029], [6.83, 6.962, 9.48], [1.39, 3.783, 9.019], [3.802, 5.15, 5.86], [4.414, 9.576, 9.712], [1.225, 1.537, 11.536], [8.996, 0.065, 7.167], [9.741, 3.66, 15.35], [3.633, 5.865, 11.143], [0.916, 9.347, 7.768], [2.853, 1.582, 11.546], [5.819, 2.608, 9.704], [6.702, 8.053, 12.001], [6.688, 1.162, 6.28], [2.101, 5.693, 10.679], [2.917, 7.122, 7.376], [8.543, 6.288, 11.336], [6.506, 9.614, 20.99], [8.225, 10.58, 17.842], [7.438, 5.44, 19.984], [6.871, 1.192, 24.769], [3.716, 3.84, 14.175], [8.794, 4.373, 13.098], [8.801, 6.968, 23.128], [1.589, 4.391, 20.198], [3.832, 1.102, 20.745], [10.065, 4.928, 22.387], [6.064, 7.247, 21.768], [3.656, 10.288, 13.822], [0.469, 4.775, 18.569], [7.554, 5.149, 15.162], [8.467, 6.955, 19.187], [7.81, 3.941, 18.778], [0.312, 3.298, 21.497], [5.398, 6.768, 23.638], [9.087, 8.273, 20.91], [5.747, 3.135, 21.806], [0.862, 2.895, 17.826], [3.711, 10.36, 23.596], [5.126, 8.131, 20.196], [10.451, 6.858, 21.833], [7.737, 8.546, 22.422], [4.366, 3.718, 20.415], [5.76, 7.309, 14.641], [6.549, 2.531, 19.772], [6.783, 5.77, 24.612], [3.197, 1.639, 18.24], [0.503, 8.469, 22.892], [5.631, 10.811, 23.578], [1.937, 1.723, 16.609], [8.792, 2.492, 17.498], [7.545, 3.635, 22.679], [3.53, 8.931, 21.104], [9.646, 3.323, 19.776], [3.883, 6.42, 19.904], [2.123, 3.431, 22.513], [9.112, 5.258, 17.92], [2.875, 1.503, 22.341], [6.196, 8.839, 23.748], [10.532, 1.267, 15.773], [6.919, 10.884, 19.406], [5.88, 1.558, 17.593], [6.516, 1.224, 21.961], [4.757, 5.055, 22.615], [5.204, 2.817, 14.858], [3.644, 7.5, 24.14], [3.086, 5.047, 21.466], [1.512, 6.464, 17.958], [6.102, 1.283, 15.626], [8.679, 10.226, 23.04], [10.023, 1.76, 22.484], [7.427, 7.146, 17.209], [9.035, 3.355, 24.718], [8.881, 11.096, 20.201], [1.971, 6.594, 22.106], [4.591, 2.246, 23.165], [10.08, 1.388, 18.785], [7.974, 1.616, 15.149], [8.313, 1.884, 23.599], [6.949, 8.41, 19.174], [10.337, 10.238, 21.665], [8.437, 5.011, 23.813], [4.889, 9.903, 18.886], [10.279, 6.276, 19.905], [2.852, 8.779, 18.168], [2.594, 8.627, 22.896], [1.589, 10.558, 22.644], [2.68, 10.497, 19.552], [4.698, 2.994, 18.548], [6.157, 5.93, 16.276], [4.752, 7.222, 17.362], [4.513, 5.378, 15.287], [1.051, 1.382, 20.397], [1.153, 7.565, 13.296], [6.196, 9.647, 16.193], [3.702, 0.462, 15.873], [2.369, 3.16, 15.359], [3.474, 4.505, 17.876], [3.865, 6.971, 14.267], [1.037, 10.661, 17.898], [4.371, 9.307, 16.935], [0.98, 9.262, 20.012], [6.15, 4.366, 17.634], [8.083, 8.975, 16.689], [8.418, 8.94, 14.729], [0.904, 8.528, 17.911], [2.287, 6.248, 15.08], [3.364, 6.238, 18.142], [-0.04, 4.381, 11.228], [3.364, 2.246, 12.936], [10.379, 1.139, 12.954], [0.771, 8.288, 15.894], [6.698, 8.811, 13.784]]}, "run_times": ["melt and quench of 2 cells with the learned potential PET-MAD, 64 runs (168 atoms): 2,033 to 5,583 s each on 4 vCPUs (AMD EPYC, Intel Xeon).", "r²SCAN relaxation, 127 runs (168 atoms): 109 to 1,089 s each on 16 vCPUs (AMD EPYC, Intel Xeon).", "HSE06 single point, 3 runs (168 atoms): 490 to 1,494 s each on 16 vCPUs (AMD EPYC, Intel Xeon)."]}